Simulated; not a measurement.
{"formula": "YIr3", "space_group": "R-3m", "property": "surface energy and work function", "of": {"face": "(0 0 0 1)", "terminations": ["Ir, with Y at 0.72 Å beneath it as cut", "Y, with 3 Ir at 1.50 Å beneath it as cut"]}, "method": {"name": "r²SCAN on a slab", "program": "dft", "known_error": "In our r²SCAN tests, work functions were 0.2 eV too low on average and up to 0.7 (37 faces of 16 crystals), and five elements' mean surface energies within 21% of measurement; compounds' are untested."}, "notes": ["The surface stress is rough: in our test on one face of a metal, it went from 0.8 to 1.9 N/m with the mesh and the thickness.", "The cut breaks 37.3 Y–Ir (3.13 to 3.32 Å), 12.4 Ir–Ir (2.69 Å) and 12.4 Y–Y (3.37 Å) bonds per nm², for the two new faces together.", "The slab's two sides differ, so its energy and stress are their means, and any pair of numbers is in the order of the terminations.", "The slab is bare and stoichiometric. A learned potential (PET-OMat) chose its cut and starting positions, from which r²SCAN relaxed it, with its middle held. A reconstruction may have been missed, and no other thickness was tried.", "The values leave out spin–orbit coupling.", "The remaining notes are on the crystal's structure and ground state.", "A real form can lie above another if it is made at high pressure or temperature. DFT can also misrank two forms, as r²SCAN puts rutile above anatase, and hcp Co above bcc."], "caution": "The crystal's structure or ground state is in some doubt; see the notes after the results.", "values": {"mean_surface_energy_J_per_m2": 2.18, "work_function_eV": [3.46, 2.17], "mean_tensile_surface_stress_averaged_over_directions_N_per_m": 2.9, "outer_atoms_move_out_from_slab_middle_A": [{"Ir": -0.1}, {"Y": -0.18}]}, "structure": {"cell": {"a": 5.276, "c": 26.2}, "sites": [["Y", "3a", 0, 0, 0], ["Y", "6c", 0, 0, 0.1391], ["Ir", "3b", 0, 0, 0.5], ["Ir", "6c", 0, 0, 0.3325], ["Ir", "18h", 0.1658, 0.8342, 0.4151]], "relaxed_in": "r²SCAN", "starting_structure": "a calculated one from the Materials Project", "slab": {"atoms": 24, "thickness_A": 17.5, "surface_cell": {"a": 5.28, "b": 5.28, "gamma": 120.0}}}, "ground_state": {"method": "r²SCAN", "program": "dft", "energy_above_hull_meV_per_atom": 12, "magnetic_order": "none"}, "notes_on_the_results": {"notes": ["Another cut of this face gives 2.18 J/m².", "The remaining notes are on the crystal's structure and ground state.", "Another structure of this formula, one built by analogy with a form of YRh₃, in space group P6_3/mmc, lies 8 meV per atom below the crystal."]}, "run_times": {"this_property": ["The learned potential PET-OMat, first guess at the structure, which DFT may not use (12 atoms): 12 s on 4 vCPUs (Intel Xeon).", "The learned potential PET-OMat, screening and relaxations of candidate slabs, 3 runs (at most 112 atoms): from 71 s (1 face) to 7.9 min (13 faces) on 16 vCPUs, summing to 11 min.", "r²SCAN relaxation in a fixed cell (24 atoms, 49 k-points, cell with vacuum, 4 steps): 64 s on 4 vCPUs (Intel Xeon 6975P-C).", "r²SCAN relaxation in a fixed cell, 4 runs (cell with vacuum): from 54 s (48 atoms, 28 k-points, 6 steps) to 3.9 min (72 atoms, 21 k-points, 6 steps) on 16 vCPUs, summing to 6.7 min.", "r²SCAN single point, 7 runs: from 1.7 min (24 atoms, 121 k-points, cell with vacuum) to 9.1 min (24 atoms, 660 k-points) on 4 vCPUs, summing to 30 min.", "r²SCAN single point, 3 runs: from 64 s (12 atoms, 990 k-points) to 4.0 min (36 atoms, 66 k-points, cell with vacuum) on 16 vCPUs (Intel Xeon), summing to 8.5 min.", "Together these used 9.0 vCPU-hours.", "These runs were for 5 cuts of its faces together."]}}